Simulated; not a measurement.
{"material": "amorphous SiO₂/largely crystalline HfO₂ with an oxide layer of 75% Sr and 25% Ta", "family": "dipole layers between amorphous silica and largely crystalline hafnia", "design": {"dopant": "Sr", "codopant": "Ta", "share": 25}, "added_cations_1e14_per_cm2": {"Sr": 5.44, "Ta": 1.81}, "method": "Learned potentials made this structure. NEP89 quenched the two films, and PET-MAD relaxed them, and then, with every mass set to 25 u, melted the middle of the stack at 5000 K, held it at 3200 K for 4.5 ps, cooled it to 1400 K in 9 ps and then to 100 K, and relaxed it. r²SCAN at 500 eV (PAW, Γ point, dipole correction) then relaxed it for up to 12 steps, towards 0.12 eV/Å. Atoms tagged 0 stayed where the potentials put them, and those tagged 2 moved as one body. The undoped stacks' and crystalline oxides' values were calculated beforehand in the DFT code, with the same PAW files. A threshold shift is the vacuum step of a blank, which is the same stack with a layer of HfO₂, less this stack's.", "check_against_measurements": "This method missed its check: for six elements, differences between mean shifts were 0.32 V off, where 0.25 was allowed and predicting no change gives 0.44. That supports a large change's direction, and not its size. The other quantities are unchecked. Measured with Sr alone, in other stacks: the most negative of five caps of unknown dose (Kirsch et al., Applied Physics Letters, 2008), whose shifts were 0.25 to 0.6 V in size (Sivasubramani et al., VLSI Symposium 2007).", "limits": "There is no silicon channel, gate metal or fixed charge, and the layer was put at the interface by hand. The potentials have no explicit long-range electrostatics. PET-MAD's energies favour large dipoles more than r²SCAN's do, so it probably exaggerates differences between layers. The slab's free faces can set its gap. The melt's height is fixed by an assumed volume for each oxide, which the added thickness mostly repeats.", "note": "This is one small glass. Its step scatters from glass to glass by 0.6 to 1.2 V, depending on the layer, so only the mean of many is a prediction. A state's shares are as the DFT code divides it among the atoms, and another division would give other shares.", "zero_of_the_shifts": "The blank only adds HfO₂ to HfO₂, which should shift nothing, yet its vacuum step lies 0.26 ± 0.05 V from that of the stack with no layer, for an unknown cause. So the zero of these shifts is unsure by about that much, and those from the blank were mostly more negative than the measured ones.", "threshold_shift_of_all_cells_V": {"mean": -0.908, "standard_error": 0.078, "cells": 128, "mean_from_the_stack_with_no_layer": -0.643}, "r2SCAN": {"vacuum_step_hafnia_less_silica_eV": -0.579, "slab_gap_eV": 4.297, "highest_filled_state_shares": {"Si": 0.0, "O": 0.93, "Hf": 0.05, "Sr": 0.01, "Ta": 0.0}, "lowest_empty_state_shares": {"Si": 0.07, "O": 0.41, "Hf": 0.01, "Sr": 0.03, "Ta": 0.48}, "threshold_shift_V": -1.115, "largest_force_left_eV_per_angstrom": 1.413, "dopants": {"Sr": {"effective_coordination_number": 5.87, "oxygen_bond_angstrom": 2.557, "share_of_its_oxygens_on_Si": 0.55, "share_of_its_oxygens_on_Hf": 0.52}, "Ta": {"effective_coordination_number": 4.87, "oxygen_bond_angstrom": 1.92, "share_of_its_oxygens_on_Si": 0.5, "share_of_its_oxygens_on_Hf": 0.5}}, "Si_O_Si_bridges": 40, "oxygens_on_one_Si": 15, "O_O_bonds": 0}, "structure_from_the_learned_potentials": {"cell_angstrom": [10.5, 10.5, 29.0], "elements": "Si O O O O O Si O O O O O Si Si O Si O O O Si O O O Si O Si Si Si O O Si Si O Si Si Si O O O Si Si O Si O O Si O O O O O Si O Si O O O O Si O Si O Si O O O O O O O O O O O O O O O Hf Hf O O O O O Hf Hf Hf Hf O O O O O O O Hf O Hf Hf O Hf O Hf Hf O O O O O Hf O O O O O O Hf O O O Hf O O Hf Hf O Hf O O Hf O Hf Hf O Hf O O O O O O Hf Hf O O Sr O O O O O Ta Ta O Sr O O Sr Sr Sr O Sr", "tags": "1101111100111111100001001000011101100010000010000010101010100010111001111112221212212121112122112122222122211121121221121211111222122122111222111111111111111111111", "positions_angstrom": [[10.156, 0.195, 11.324], [0.692, 4.506, 11.398], [5.498, 1.942, 7.681], [3.059, 9.016, 12.981], [9.635, 0.972, 12.617], [3.617, 8.244, 9.673], [2.65, 7.0, 9.276], [10.069, 9.26, 14.75], [8.62, 5.064, 6.581], [3.021, 6.167, 7.887], [3.336, 1.04, 12.324], [5.6, 4.366, 13.569], [4.986, 8.704, 10.451], [5.038, 3.966, 12.16], [1.796, 6.114, 13.012], [9.096, 5.372, 14.851], [5.705, 4.856, 10.848], [2.45, 4.68, 5.678], [6.457, 4.384, 7.91], [3.416, 8.642, 6.142], [3.221, 0.674, 7.321], [7.89, 5.698, 9.305], [1.993, 8.897, 6.938], [6.089, 3.212, 6.858], [7.297, 2.542, 16.648], [8.752, 9.887, 7.203], [2.376, 6.126, 6.372], [6.188, 8.374, 7.693], [5.011, 3.895, 5.855], [3.741, 1.683, 9.775], [2.119, 5.074, 11.747], [4.428, 1.224, 11.176], [9.232, 0.253, 5.904], [7.039, 4.495, 10.053], [8.253, 2.334, 15.347], [0.744, 7.982, 7.464], [3.233, 3.182, 7.674], [9.786, 8.64, 7.376], [1.112, 7.575, 9.013], [7.53, 5.58, 7.697], [8.826, 3.444, 6.482], [0.48, 1.343, 7.521], [0.002, 1.269, 5.961], [3.533, 9.895, 5.112], [2.608, 6.051, 10.536], [3.462, 3.5, 6.074], [7.404, 2.807, 6.011], [4.726, 8.61, 7.075], [8.807, 0.345, 8.522], [3.287, 2.171, 5.167], [5.15, 7.931, 11.877], [3.953, 1.818, 8.222], [0.07, 6.079, 15.325], [2.821, 0.724, 5.714], [3.405, 4.145, 12.064], [9.991, 2.781, 5.554], [5.374, 2.411, 11.698], [9.069, 2.975, 8.024], [4.507, 8.358, 13.372], [6.768, 6.92, 7.275], [9.789, 1.638, 8.581], [0.836, 6.633, 6.534], [2.266, 10.409, 12.757], [7.237, 9.408, 7.029], [5.112, 10.292, 10.818], [10.273, 1.443, 10.132], [1.219, 10.176, 11.553], [3.229, 7.18, 5.461], [1.272, 0.677, 5.2], [7.834, 3.25, 10.45], [8.954, 3.716, 14.735], [6.134, 8.43, 9.317], [1.255, 5.414, 20.046], [9.144, 5.439, 20.131], [9.117, 2.025, 20.28], [10.198, 5.421, 23.839], [2.14, 5.427, 23.878], [7.709, 3.678, 22.07], [2.609, 2.046, 18.293], [0.992, 0.171, 23.459], [8.963, 0.273, 18.456], [10.235, 3.67, 21.882], [2.142, 8.92, 23.878], [8.155, 8.691, 16.497], [4.942, 5.433, 23.82], [10.39, 0.052, 19.831], [3.573, 8.925, 22.344], [0.046, 3.644, 19.719], [2.589, 5.438, 18.376], [3.856, 8.945, 20.151], [4.944, 1.932, 23.822], [6.561, 0.163, 18.044], [10.234, 7.172, 21.882], [4.983, 7.177, 21.862], [1.09, 1.682, 19.598], [1.229, 6.883, 17.98], [8.826, 5.428, 22.366], [4.02, 6.955, 18.08], [8.825, 1.928, 22.366], [0.993, 7.173, 23.461], [7.711, 7.18, 22.071], [6.234, 0.181, 23.454], [4.942, 8.93, 23.818], [10.022, 7.944, 16.357], [0.994, 3.672, 23.461], [2.454, 0.173, 22.06], [4.982, 3.676, 21.866], [3.978, 0.474, 18.03], [6.758, 6.942, 18.587], [4.051, 5.408, 20.155], [6.235, 3.679, 23.453], [9.29, 7.278, 18.236], [6.668, 4.224, 18.8], [7.382, 5.43, 23.883], [3.76, 1.95, 20.184], [2.457, 3.676, 22.064], [10.198, 8.929, 23.838], [7.8, 8.965, 18.48], [6.317, 1.899, 19.911], [2.144, 1.922, 23.878], [0.351, 9.596, 17.187], [6.235, 7.18, 23.451], [8.857, 5.945, 13.375], [1.079, 8.963, 19.816], [5.087, 7.326, 19.721], [8.142, 5.461, 18.284], [5.519, 9.303, 14.162], [3.574, 1.925, 22.346], [7.385, 1.932, 23.888], [7.707, 0.182, 22.072], [5.08, 3.575, 19.774], [7.382, 8.932, 23.884], [3.573, 5.428, 22.346], [5.153, 0.177, 19.653], [2.454, 7.175, 22.059], [8.825, 8.931, 22.365], [9.039, 8.878, 20.238], [1.426, 3.742, 18.17], [3.973, 3.623, 18.084], [4.982, 0.178, 21.865], [10.202, 1.922, 23.835], [10.233, 0.169, 21.879], [0.146, 7.162, 19.771], [7.835, 1.968, 18.577], [1.833, 1.155, 16.679], [1.804, 8.116, 15.588], [5.577, 0.624, 15.866], [6.306, 9.001, 19.898], [2.862, 5.352, 16.128], [9.19, 3.626, 18.231], [8.124, 5.714, 16.149], [4.058, 7.037, 14.285], [0.483, 0.262, 15.63], [2.197, 6.512, 14.866], [1.654, 0.455, 14.13], [9.365, 3.251, 12.234], [9.607, 1.494, 15.77], [7.366, 1.468, 14.349], [5.459, 5.397, 15.674], [10.183, 7.105, 11.642], [8.001, 9.823, 13.456], [9.31, 9.325, 11.183], [2.602, 8.93, 17.877]]}, "structure_after_r2SCAN": {"cell_angstrom": [10.5, 10.5, 29.0], "elements": "Si O O O O O Si O O O O O Si Si O Si O O O Si O O O Si O Si Si Si O O Si Si O Si Si Si O O O Si Si O Si O O Si O O O O O Si O Si O O O O Si O Si O Si O O O O O O O O O O O O O O O Hf Hf O O O O O Hf Hf Hf Hf O O O O O O O Hf O Hf Hf O Hf O Hf Hf O O O O O Hf O O O O O O Hf O O O Hf O O Hf Hf O Hf O O Hf O Hf Hf O Hf O O O O O O Hf Hf O O Sr O O O O O Ta Ta O Sr O O Sr Sr Sr O Sr", "tags": "1101111100111111100001001000011101100010000010000010101010100010111001111112221212212121112122112122222122211121121221121211111222122122111222111111111111111111111", "positions_angstrom": [[10.194, 0.369, 11.354], [1.107, 4.226, 10.199], [5.498, 1.942, 7.681], [2.949, 8.701, 12.271], [10.193, 1.194, 12.802], [3.686, 8.393, 9.538], [2.742, 7.107, 9.212], [9.912, 9.222, 13.838], [8.62, 5.064, 6.581], [3.021, 6.167, 7.887], [3.494, 0.841, 12.24], [5.398, 4.015, 13.513], [5.072, 8.701, 10.356], [5.04, 3.868, 12.01], [1.354, 5.561, 12.423], [8.641, 5.366, 14.039], [5.839, 4.93, 10.974], [2.45, 4.68, 5.678], [6.457, 4.384, 7.91], [3.416, 8.642, 6.142], [3.221, 0.674, 7.321], [7.963, 5.795, 9.303], [1.993, 8.897, 6.938], [6.089, 3.212, 6.858], [6.762, 2.718, 15.746], [8.752, 9.887, 7.203], [2.376, 6.126, 6.372], [6.188, 8.374, 7.693], [5.011, 3.895, 5.855], [3.659, 1.516, 9.736], [2.22, 4.895, 11.099], [4.524, 1.15, 11.043], [9.232, 0.253, 5.904], [7.365, 4.768, 10.45], [7.757, 2.364, 14.488], [0.744, 7.982, 7.464], [3.233, 3.182, 7.674], [9.786, 8.64, 7.376], [1.161, 7.616, 9.026], [7.53, 5.58, 7.697], [8.826, 3.444, 6.482], [0.48, 1.343, 7.521], [0.002, 1.269, 5.961], [3.533, 9.895, 5.112], [2.975, 6.222, 10.503], [3.462, 3.5, 6.074], [7.404, 2.807, 6.011], [4.726, 8.61, 7.075], [8.807, 0.345, 8.522], [3.287, 2.171, 5.167], [5.32, 7.856, 11.72], [3.953, 1.818, 8.222], [-0.375, 6.057, 14.501], [2.821, 0.724, 5.714], [3.448, 4.016, 11.711], [9.991, 2.781, 5.554], [5.431, 2.398, 11.396], [9.069, 2.975, 8.024], [4.305, 8.127, 13.035], [6.768, 6.92, 7.275], [9.789, 1.638, 8.581], [0.836, 6.633, 6.534], [2.328, 10.199, 12.436], [7.237, 9.408, 7.029], [5.301, 10.268, 10.725], [10.218, 1.566, 10.165], [1.209, 10.179, 11.257], [3.229, 7.18, 5.461], [1.272, 0.677, 5.2], [8.111, 3.461, 10.691], [8.603, 3.698, 13.946], [6.244, 8.393, 9.294], [0.849, 5.56, 19.23], [8.753, 5.527, 19.231], [8.746, 2.087, 19.329], [9.862, 5.517, 22.916], [1.805, 5.523, 22.956], [7.373, 3.775, 21.148], [2.171, 2.189, 17.356], [0.657, 0.268, 22.536], [8.648, 0.266, 17.545], [9.9, 3.767, 20.959], [1.806, 9.017, 22.956], [7.968, 8.762, 15.53], [4.607, 5.529, 22.897], [10.066, 0.129, 18.925], [3.238, 9.022, 21.421], [-0.401, 3.741, 18.833], [2.187, 5.537, 17.65], [3.532, 9.038, 19.166], [4.608, 2.029, 22.899], [6.188, 0.229, 17.019], [9.899, 7.269, 20.96], [4.648, 7.274, 20.939], [0.724, 1.761, 18.681], [0.897, 6.999, 17.106], [8.49, 5.525, 21.444], [3.703, 6.963, 17.18], [8.49, 2.025, 21.443], [0.658, 7.27, 22.538], [7.375, 7.277, 21.148], [5.898, 0.277, 22.531], [4.607, 9.026, 22.895], [9.875, 8.012, 15.504], [0.659, 3.769, 22.538], [2.119, 0.269, 21.138], [4.647, 3.772, 20.943], [3.524, 0.622, 17.065], [6.419, 7.158, 17.59], [3.653, 5.507, 19.286], [5.9, 3.776, 22.53], [8.962, 7.354, 17.306], [6.108, 4.639, 17.854], [7.047, 5.527, 22.96], [3.435, 2.026, 19.272], [2.122, 3.772, 21.141], [9.862, 9.025, 22.915], [7.436, 9.035, 17.499], [5.996, 2.038, 18.818], [1.809, 2.018, 22.955], [0.154, 9.781, 16.215], [5.9, 7.277, 22.528], [8.525, 5.9, 12.504], [0.766, 9.068, 18.856], [4.776, 7.441, 18.805], [7.782, 5.591, 17.392], [4.994, 9.18, 14.02], [3.239, 2.022, 21.424], [7.05, 2.028, 22.966], [7.372, 0.278, 21.149], [4.737, 3.669, 18.873], [7.047, 9.028, 22.961], [3.238, 5.524, 21.423], [4.784, 0.3, 18.674], [2.119, 7.272, 21.136], [8.49, 9.028, 21.442], [8.707, 8.933, 19.316], [1.009, 3.892, 17.393], [3.59, 3.715, 17.219], [4.646, 0.275, 20.942], [9.867, 2.019, 22.912], [9.898, 0.265, 20.956], [-0.221, 7.309, 18.885], [7.542, 1.929, 17.527], [1.207, 1.692, 15.67], [1.482, 7.892, 14.724], [4.864, 1.024, 14.912], [5.972, 9.157, 18.972], [2.4, 5.128, 15.486], [8.728, 3.722, 17.333], [7.644, 5.719, 15.278], [3.77, 6.715, 13.695], [0.095, 0.469, 14.695], [1.923, 6.243, 14.162], [1.858, 0.028, 13.906], [10.098, 3.486, 11.888], [8.931, 1.404, 15.162], [6.933, 1.416, 13.507], [5.058, 5.233, 15.508], [10.176, 7.608, 11.57], [7.489, 9.61, 13.274], [9.101, 9.716, 11.224], [2.363, 8.977, 16.868]]}, "run_times": ["melt and quench of 2 cells with the learned potential PET-MAD, 64 runs (163 atoms): 2,571 to 5,003 s each on 4 vCPUs (AMD EPYC, Intel Xeon).", "r²SCAN relaxation, 128 runs (163 atoms): 130 to 856 s each on 16 vCPUs (AMD EPYC, Intel Xeon).", "HSE06 single point, 4 runs (163 atoms): 419 to 709 s each on 16 vCPUs (AMD EPYC, Intel Xeon)."]}